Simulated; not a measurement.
{"formula": "MnHfN2", "space_group": "I4_1/amd", "property": "plasma frequency and Fermi velocity", "method": {"name": "r²SCAN", "program": "The DFT code and BoltzTraP2 26.3.1", "known_error": "In our tests on 28 metals, its plasma frequencies missed the measured ones by 13% in the median and were mostly too high, most of all in the magnets Fe and FeSn, at 1.7 and 2.6 times the measured."}, "notes": ["BoltzTraP2 interpolated the bands from 210 irreducible k-points. The sums over the Fermi surface are at 300 K, without spin–orbit coupling. The plasma frequency is Drude's, unscreened. All electrons are taken to have one mean free path λ, which isn't calculated. Correlations that make electrons heavier are left out.", "These are the figures of the magnetic order that is given, and can change much with that order.", "The remaining notes are on the crystal's structure and ground state.", "r²SCAN can give a metal moments that are too large, or that the real one lacks, and can choose the wrong order."], "caution": "The crystal's structure or ground state is in some doubt; see the notes after the results.", "values": {"plasma_frequency_eV": 4.19, "rms_fermi_velocity_1e5_m_per_s": 6.78, "resistivity_times_mean_free_path_1e-16_ohm_m2": 19.2, "lowest_plasma_frequency_eV": 2.7, "highest_plasma_frequency_eV": 4.76, "resistivity_times_mean_free_path_along_best_axis_1e-16_ohm_m2": 15.0, "resistivity_times_mean_free_path_along_worst_axis_1e-16_ohm_m2": 44.3, "spin_polarisation_of_current_percent": -22}, "structure": {"origin_choice": 2, "cell": {"a": 4.38, "c": 9.415}, "sites": [["Mn", "4a", 0, 0.75, 0.125], ["Hf", "4b", 0, 0.25, 0.375], ["N", "8e", 0, 0.25, 0.1388]], "relaxed_in": "r²SCAN", "starting_structure": "a calculated one from the Alexandria database"}, "ground_state": {"method": "r²SCAN", "program": "dft", "energy_above_hull_meV_per_atom": 6, "magnetic_order": "ferromagnetic"}, "notes_on_the_results": {"notes": ["The plasma frequency is 4.76 eV in the ab plane and 2.70 along c, with a root mean square of 4.19.", "The resistivity times λ is 15.0 × 10⁻¹⁶ Ω m² in the ab plane and 44.3 along c, with a harmonic mean of 19.2.", "The mean plasma frequency is 2.62 eV for the majority spin and 3.27 eV for the minority spin, which add in squares. In these sums the two spins have 0.08 and 0.09 states per eV and atom, with root-mean-square velocities of 6.18 and 7.26 × 10⁵ m/s. With one relaxation time, the current's spin polarisation is 22%, in favour of the minority spin.", "The remaining notes are on the crystal's structure and ground state.", "The gap depends on the magnetic order: on the k-points of the final runs in r²SCAN, an order with opposed spins at +13.7 meV per Mn has a gap of about 0.5 eV, where the given order has none."]}, "run_times": {"this_property": ["r²SCAN single point with band energies, 3 runs (8 atoms, 1,024 k-points, spin-polarised): from 11 s (bands at 89 k-points) to 17 s (bands at 320 k-points) on 16 vCPUs (AMD EPYC), summing to 45 s.", "BoltzTraP2, band interpolation and Boltzmann transport, 2 runs (8 atoms, 6 bands): 9 s (89 irreducible k-points) and 9 s (210 irreducible k-points) on 4 vCPUs (Intel Xeon).", "Together these used 13 vCPU-minutes."]}}